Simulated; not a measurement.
{"subject": "Diffusion of one Bi adatom at a close-packed step of W(110)", "series": ["Adatoms at a close-packed step of W(110), in which the adatom changes", "Bi adatoms at a close-packed step of metals' bcc (110) faces, in which the substrate's metal changes"], "substrate": "The cell has W₈₀ and one adatom, in 10.95 × 11.83 Å at 90°, and is 24.8 Å high. It was cut from the bcc crystal (a = 3.162 Å in r²SCAN+rVV10), with close-packed rows along x, and its lowest 40 atoms are held. The slab is the vicinal (5 4 1) face, whose straight steps have no kinks and lie only four or five rows apart. The clean slab was relaxed in each semilocal method, also from one random shake, which found nothing lower by over 0.02 eV. No other reconstruction was tried, whatever the real face does.", "method": {"r²SCAN+rVV10": "Plane-wave PAW in the DFT code, with a cutoff of 450 eV (the middle of a smooth one), 3 × 3 k-points centred on Γ, Gaussian smearing of 0.15 eV extrapolated to zero, and a dipole correction. Sites and saddles were run without spin, unless a test of each found a lower magnetic state. Each site and saddle is converged to 0.03 eV/Å on DFT's own forces, and each saddle's DFT curvature along its path is negative or nearly zero, unless a doubt says otherwise. Forces had an SCF tolerance of 1e-6 eV an atom, which is looser than the default. Each energy had the default, and the program's search for lower electronic states. In a magnetic slab that search keeps the order of the slab's moments.", "PBEsol": "Converged in the same way at its own lattice constant (-0.2%), with a cutoff of 420 eV. Its points began at r²SCAN+rVV10's, and it had no search of its own for other sites or paths.", "RPBE": "Converged in the same way at its own lattice constant (+1.1%), with a cutoff of 420 eV. Its points began at r²SCAN+rVV10's, and it had no search of its own for other sites or paths.", "search": "The learned potential PET-MAD-S v1.6.0, corrected to this case's 30 r²SCAN+rVV10 points, proposed the structures. From 25 unlike places it found 4 sites and traced 5 paths between sites, and 2 exchanges with one surface atom, of which DFT followed the lowest if it came within about 0.6 eV of the hops. Every energy here is DFT's, but which sites a saddle joins, and the stability of each point in other directions, rest on that corrected potential. An exchange that DFT didn't follow can still end far below the adatom's lowest site.", "left_out": "The energies have no zero-point or thermal part, and no spin–orbit coupling. The cell is neutral, and the surface has no defects but those named."}, "known_errors": ["Against 5 measured barriers along steps, r²SCAN+rVV10's median error is 35% (0.27 eV), and against 10 measured Ehrlich–Schwoebel barriers it is 0.15 eV (120% of their mean size), with 0.68 eV the worst. PBEsol's are 39% and 136%, and RPBE's 30% and 98%. Always guessing the median measured value would err by 18% and 0.05 eV (44%), so both miss our marks. It was noticed afterwards that one measured descent probably counts from a trap at the step's brink. Counted so, r²SCAN+rVV10's median error falls to 0.10 eV (85%), which still misses. Real steps have kinks, at which descent can be easier. On flat faces, mostly of metals, r²SCAN+rVV10's barriers have a median error of 26% against 87 measurements, which misses our mark of 20%.", "Against 26 measured adsorption energies of metal atoms, nearly all on metals, r²SCAN+rVV10's median error is 26% (0.53 eV; always guessing the measured median gives 15%), and it binds too strongly in 21. That misses our mark of 10%.", "A harder search from other starts, begun on another potential, was made for 7 random cases of this sort (1 slower one had not ended, and may do worse). It changed none of 27 barriers by over 0.03 eV, and 1 more had a value in only one of the searches. Rearranged structures are only met by chance, and it met one over 0.1 eV below the usual search's lowest in none of those cases.", "In 4 random cases at steps, one more layer with a finer k-mesh and more vacuum changed barriers by a mean of 0.02 eV (4% of their mean size) and at most 0.05 eV, and adsorption energies by a mean of 0.01 eV (1% or less of their mean size) and at most 0.01 eV. It changed one case's Ehrlich–Schwoebel barriers by more, from +0.09 to -0.06 eV by a hop, and from -0.07 to -0.16 by exchange. Wider terraces weren't tried. "], "meanings": "An adsorption energy is from the clean slab and the free atom, and is negative where the atom binds. The terrace's hop runs along the step, between the first and second rows behind the edge's own. A barrier for descending counts from the lowest site at the brink, or from the terrace's if the brink has none. An Ehrlich–Schwoebel barrier is the descent's saddle less that of the terrace's hop. In an exchange the adatom takes the place of an atom of the edge, and pushes it out to the step's foot. Exchange on the terrace and along the foot isn't covered, though on some (100) faces it is the terrace's easier move.", "doubts": ["Some of these results are doubtful; see the notes after them."], "energies_eV": {"barrier for hopping on the terrace": {"r²SCAN+rVV10": 0.607, "PBEsol": 0.585, "RPBE": 0.532}, "barrier for hopping along the step's foot": {"r²SCAN+rVV10": 0.461, "PBEsol": 0.428, "RPBE": 0.39}, "barrier for descending by a hop": {"r²SCAN+rVV10": 0.753, "PBEsol": 0.763, "RPBE": 0.634}, "Ehrlich–Schwoebel barrier, by a hop": {"r²SCAN+rVV10": 0.426, "PBEsol": 0.447, "RPBE": 0.342}, "energy at the step's foot, from the terrace": {"r²SCAN+rVV10": -0.363, "PBEsol": -0.383, "RPBE": -0.233}, "adsorption energy at the step's foot": {"r²SCAN+rVV10": -4.872, "PBEsol": -5.124, "RPBE": -4.083}}, "agreement_between_methods": ["The barrier for hopping along the step's foot spans 0.071 eV among these 3 methods, or 17% of their mean size.", "The adsorption energy at the step's foot spans 1.041 eV among these 3 methods, or 22% of their mean size.", "They agree on the sign of each energy that more than one of them gives."], "rates_per_second": {"about": "At 25, 100, 250 and 400 °C, for crossing one copy of that saddle from the site that its barrier counts from, by transition-state theory with no tunnelling or recrossing. Every method takes r²SCAN+rVV10's prefactors, which treat the adatom alone, on a held slab, as a quantum harmonic oscillator. The prefactors haven't been checked against measurements, and an error of 0.1 eV in a barrier changes a rate 49-fold at 25 °C and 5.6-fold at 400 °C.", "hopping on the terrace": {"prefactor": "1.5e12, 1.5e12, 1.5e12, 1.5e12 (from vibrations of 1.3, 2.1 and 3.8 THz at the site, and 1.9 and 3.9 THz across the saddle)", "r²SCAN+rVV10": "8.0e1, 9.3e3, 2.1e6, 4.2e7", "PBEsol": "1.9e2, 1.8e4, 3.4e6, 6.1e7", "RPBE": "1.5e3, 9.6e4, 1.1e7, 1.5e8", "fastest_over_slowest": "19, 10, 5.3, 3.6"}, "hopping along the step's foot": {"prefactor": "1.2e12, 1.2e12, 1.2e12, 1.2e12 (from vibrations of 1.2, 2.3 and 3.2 THz at the site, and 2.3 and 3.2 THz across the saddle)", "r²SCAN+rVV10": "2.0e4, 7.3e5, 4.4e7, 4.3e8", "PBEsol": "7.1e4, 2.0e6, 9.2e7, 7.7e8", "RPBE": "3.1e5, 6.6e6, 2.1e8, 1.5e9", "fastest_over_slowest": "16, 9.1, 4.8, 3.4"}, "descending by a hop": {"prefactor": "1.3e12, 1.3e12, 1.3e12, 1.3e12 (from vibrations of 1.2, 2.0 and 3.6 THz at the site, and 1.9 and 3.7 THz across the saddle)", "r²SCAN+rVV10": "2.3e-1, 8.5e1, 7.0e4, 2.9e6", "PBEsol": "1.6e-1, 6.2e1, 5.6e4, 2.4e6", "RPBE": "2.4e1, 3.4e3, 9.8e5, 2.2e7", "fastest_over_slowest": "1.5e2, 55, 17, 9.2"}}, "sites_and_saddles_in_r²SCAN+rVV10": {"terrace site": {"nearest_neighbours_A": "1 W at 2.80, 1 W at 2.81, 1 W at 3.14, 1 W at 3.16", "distance_beyond_the_edge's_row_A": -3.73, "height_over_the_edge's_row_A": 2.36, "most_displaced_atom_of_the_slab": "W, by 0.10 Å", "adatom's_Bader_charge_e": -0.21, "adatom's_Hirshfeld_moment_muB": 0.0, "change_in_the_work_function_eV": -0.15, "atoms_around_the_adatom_A": "Bi 0.00 0.00 0.00; W -0.96 -1.71 -2.01; W 0.93 0.92 -2.49; W 1.84 -1.63 -1.96; W -1.85 0.87 -2.42; W -0.03 -0.82 -4.36; W 0.03 -4.14 -1.62"}, "saddle on the terrace": {"energy_over_the_terrace_site_eV": 0.607, "nearest_neighbours_A": "2 W at 2.77", "distance_beyond_the_edge's_row_A": -3.75, "height_over_the_edge's_row_A": 2.47, "most_displaced_atom_of_the_slab": "W, by 0.10 Å", "adatom's_Bader_charge_e": -0.12, "adatom's_Hirshfeld_moment_muB": 0.0, "change_in_the_work_function_eV": -0.18, "adatom's_rough_share_of_the_motion_along_the_path": 0.97, "atoms_around_the_adatom_A": "Bi 0.00 0.00 0.00; W -0.50 0.90 -2.57; W 0.47 -1.77 -2.09; W 2.25 0.81 -2.56; W -2.28 -1.66 -2.10; W 3.20 -1.69 -2.10; W -3.22 0.84 -2.57"}, "site at the brink": {"energy_over_the_terrace_site_eV": 0.279, "nearest_neighbours_A": "1 W at 2.82, 1 W at 2.83, 1 W at 3.14, 1 W at 3.16", "distance_beyond_the_edge's_row_A": -1.12, "height_over_the_edge's_row_A": 2.33, "most_displaced_atom_of_the_slab": "W, by 0.11 Å", "adatom's_Bader_charge_e": -0.24, "adatom's_Hirshfeld_moment_muB": 0.0, "change_in_the_work_function_eV": -0.04, "atoms_around_the_adatom_A": "Bi 0.00 0.00 0.00; W 0.95 0.99 -2.46; W -0.97 -1.61 -2.11; W 1.86 -1.50 -2.04; W -1.82 0.93 -2.42; W -0.06 -0.79 -4.35; W -3.63 -1.56 -2.08"}, "saddle of the descent by a hop": {"energy_over_the_terrace_site_eV": 1.033, "nearest_neighbours_A": "1 W at 2.75, 1 W at 2.78", "distance_beyond_the_edge's_row_A": 1.09, "height_over_the_edge's_row_A": 2.15, "most_displaced_atom_of_the_slab": "W, by 0.07 Å", "adatom's_Bader_charge_e": -0.23, "adatom's_Hirshfeld_moment_muB": 0.0, "cell's_moment_muB": 0.08, "change_in_the_work_function_eV": 0.04, "adatom's_rough_share_of_the_motion_along_the_path": 0.99, "atoms_around_the_adatom_A": "Bi 0.00 0.00 0.00; W 1.40 0.65 -2.27; W -1.44 0.67 -2.28; W 0.40 3.12 -2.73; W 0.35 -1.14 -4.04; W 4.06 0.66 -2.32; W -4.12 0.67 -2.31"}, "site at the step's foot": {"energy_over_the_terrace_site_eV": -0.363, "nearest_neighbours_A": "2 W at 2.92, 1 W at 2.96, 1 W at 3.24, 1 W at 3.25, 1 W at 3.32", "distance_beyond_the_edge's_row_A": 2.76, "height_over_the_edge's_row_A": 0.31, "most_displaced_atom_of_the_slab": "W, by 0.10 Å", "adatom's_Bader_charge_e": -0.21, "adatom's_Hirshfeld_moment_muB": 0.0, "change_in_the_work_function_eV": -0.06, "atoms_around_the_adatom_A": "Bi 0.00 0.00 0.00; W -0.96 -1.71 -2.16; W 0.91 0.87 -2.64; W -0.93 2.69 -0.82; W -1.87 0.83 -2.51; W 1.80 -1.67 -2.13; W 1.88 2.61 -0.81"}, "saddle along the step's foot": {"energy_over_the_terrace_site_eV": 0.098, "nearest_neighbours_A": "1 W at 2.86, 2 W at 2.90", "distance_beyond_the_edge's_row_A": 2.81, "height_over_the_edge's_row_A": 0.41, "most_displaced_atom_of_the_slab": "W, by 0.08 Å", "adatom's_Bader_charge_e": -0.13, "adatom's_Hirshfeld_moment_muB": 0.0, "cell's_moment_muB": 0.06, "change_in_the_work_function_eV": -0.07, "adatom's_rough_share_of_the_motion_along_the_path": 0.95, "atoms_around_the_adatom_A": "Bi 0.00 0.00 0.00; W 0.55 -1.67 -2.25; W 0.60 2.69 -0.91; W -0.38 0.90 -2.74; W -2.14 2.67 -0.93; W -2.20 -1.64 -2.27; W 2.36 0.88 -2.68"}}, "clean_surface": {"work_function_eV": {"r²SCAN+rVV10": 4.75, "PBEsol": 4.71, "RPBE": 4.47}, "largest_Hirshfeld_moment_of_an_atom_muB": {"r²SCAN+rVV10": 0.26, "PBEsol": 0.0, "RPBE": 0.0}}, "free_atom": {"moment_muB": {"r²SCAN+rVV10": 3.0, "PBEsol": 3.0, "RPBE": 3.0}}, "notes_on_the_results": {"doubts": ["The clean slab is magnetic in r²SCAN+rVV10 (up to 0.26 μB on an atom), but not in PBEsol and RPBE. That magnetism may be an error of the functional, which its values then carry."]}, "run_times": ["r²SCAN+rVV10 relaxation of a bulk metal in the DFT code (1 atoms): 9 s on 8 vCPUs (AMD EPYC).", "r²SCAN+rVV10 relaxation of a clean slab (80 atoms): 2,432 s on 16 vCPUs (AMD EPYC).", "search for sites and paths on the learned potential PET-MAD-S v1.6.0 (81 atoms): 298 s on 8 vCPUs (AMD EPYC).", "r²SCAN+rVV10 single points that steer the search in the DFT code, 4 runs (81 atoms): 82 to 415 s each on 16 vCPUs (AMD EPYC, AMD EPYC 9755).", "search for sites and paths on the learned potential PET-MAD-S v1.6.0, corrected to the DFT points so far, 3 runs (81 atoms): 112 to 470 s each on 8 vCPUs (AMD EPYC).", "r²SCAN+rVV10 points that settle a minimum, and its search for lower states, in the DFT code, 3 runs (81 atoms): 2,159 to 5,297 s each on 16 vCPUs (AMD EPYC, Intel Xeon).", "r²SCAN+rVV10 points that settle a saddle, and its search for lower states, in the DFT code, 3 runs (81 atoms): 2,862 to 3,731 s each on 16 vCPUs (AMD EPYC).", "r²SCAN+rVV10 single point of a clean slab, with the search for lower states, in the DFT code (80 atoms): 2,978 s on 16 vCPUs (AMD EPYC).", "r²SCAN+rVV10 states of a free atom in the DFT code (1 atoms): 44 s on 8 vCPUs (AMD EPYC).", "r²SCAN+rVV10 single points for the adatom's vibrations in the DFT code, 6 runs (81 atoms): 1,003 to 2,347 s each on 16 vCPUs (AMD EPYC, Intel Xeon).", "PBEsol relaxation of a bulk metal in the DFT code (1 atoms): 8 s on 8 vCPUs (AMD EPYC).", "PBEsol relaxation of a clean slab, 2 runs (80 atoms): 50 to 360 s each on 16 vCPUs (AMD EPYC).", "PBEsol single point of a clean slab, with the search for lower states, in the DFT code (80 atoms): 309 s on 16 vCPUs (AMD EPYC).", "PBEsol states of a free atom in the DFT code (1 atoms): 13 s on 8 vCPUs (AMD EPYC).", "PBEsol points that settle a minimum, and its search for lower states, in the DFT code, 3 runs (81 atoms): 301 to 1,131 s each on 16 vCPUs (AMD EPYC, Intel Xeon).", "PBEsol points that settle a saddle, and its search for lower states, in the DFT code, 3 runs (81 atoms): 335 to 759 s each on 16 vCPUs (AMD EPYC, Intel Xeon).", "RPBE relaxation of a bulk metal in the DFT code (1 atoms): 7 s on 8 vCPUs (AMD EPYC).", "RPBE relaxation of a clean slab, 2 runs (80 atoms): 54 to 325 s each on 16 vCPUs (AMD EPYC).", "RPBE single point of a clean slab, with the search for lower states, in the DFT code (80 atoms): 349 s on 16 vCPUs (AMD EPYC).", "RPBE states of a free atom in the DFT code (1 atoms): 14 s on 8 vCPUs (AMD EPYC).", "RPBE points that settle a minimum, and its search for lower states, in the DFT code, 3 runs (81 atoms): 486 to 574 s each on 16 vCPUs (AMD EPYC, Intel Xeon).", "RPBE points that settle a saddle, and its search for lower states, in the DFT code, 3 runs (81 atoms): 479 to 1,293 s each on 16 vCPUs (AMD EPYC, Intel Xeon)."]}